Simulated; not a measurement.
{"subject": "Diffusion of Ir along the Σ3 (111)[1-10] symmetric tilt boundary of Cu (fcc)", "series": ["Solutes and the host's own atoms diffusing along the Σ3 (111)[1-10] symmetric tilt boundary of Cu (fcc), in which the moving element changes", "Diffusion of Ir along grain boundaries of Cu (fcc), in which the boundary changes", "Diffusion of Ir along the Σ3 (111)[1-10] symmetric tilt boundary of metals, in which the host changes"], "method": "Plane-wave PAW r²SCAN in our DFT code, at a cutoff of 570 eV, with no spin–orbit coupling, zero-point energy, tunnelling or entropy. The periodic cell has 144 sites and one defect, 8.8 Å from its images. Its size is fixed, as are the atoms at its second boundary, 12.4 Å away. The perfect crystal's cell has 108 sites, and meshes that are about as dense. A learned potential proposed the defect's forms and the hops between them, some of several atoms at once, within about 4.5 Å of the boundary. An optimiser of ours then relaxed on r²SCAN's forces the forms that might be lowest, and the forms and saddles of the lowest routes, aiming at 0.03 eV/Å, on 6 k-points and with a Gaussian smearing of 0.25 eV. Those runs had no spin. It passed by those of the host's hops that the potential, corrected by the case's DFT results, put about 0.3 eV or more under their route's top. Hops in which atoms pass from site to site in a ring round the cell were left out. Each relaxed hop was traced from end to end, in steps that move no atom by more than about 1 Å, so a short one may have no points but its ends and its top. No frequencies were calculated. Each energy is a single point on 35 k-points, with a search for lower electronic states, extrapolated from a smearing of 0.15 eV. There the program solves a few k-points and interpolates to the rest, and the search's trials take a coarser mesh. The other methods are such single points on r²SCAN's deciding structures, on 35 k-points, scaled to their own volume of Cu: PBEsol (360 eV, lengths × 0.9964) and RPBE (360 eV, lengths × 1.0269). Lengths, charges and moments are r²SCAN's. A route is a chain of hops that carries Ir on without end, at least partly along the named direction, and its migration barrier is its highest point over that defect's lowest form. A guest and its vacancy or extra atom travel together, within about half the cell's width, so routes on which they part are left out. Each activation energy counts from the lowest state in its own cell, so where the boundary binds the mover it can have a higher one than the crystal and still carry more. An activation energy adds the cost of forming that defect from the lowest state of Ir in the same cell, with the host's atoms taken from or given to the perfect crystal.", "known_errors": "In random cases without a gap, a second search, twice as hard and on another potential, changed the easiest direction's value by 0.03 eV on average (2% of the mean value), and by over 0.1 eV in 4 of 32, and the other direction's by 0.02 eV on average (1% of the mean value), and by over 0.1 eV in 3 of 32. In tests, mostly of metals' grain boundaries, a new search in a cell of about twice the area changed the easiest direction's value by 0.15 eV on average (8% of the mean value), and by over 0.1 eV in 7 of 12, and the other direction's by 0.13 eV on average (6% of the mean value), and by over 0.1 eV in 3 of 11. One ordered boundary or interface at 0 K isn't a real one, which is more disordered and has many routes.", "lab_check": "This sort missed its lab check, of activation energies in metals. Differences between guests in one metal were off by 0.41 eV, or 148% of their measured size. Differences between metals' self-diffusion were off by 0.50 eV, or 54% of their measured size. Most guests' measurements are of the triple product, which includes segregation, and were compared with the route's top over the guest in the perfect crystal. The median of three of our higher-energy boundaries stood for a polycrystal. Each was taken in its easiest direction, though a real polycrystal needs the harder ones too.", "clean_boundary": {"method": "r²SCAN", "crystal": "fcc", "sigma": 3, "disorientation_deg": 60.0, "energy_J_m2": 0.024, "excess_volume_A": -0.0, "work_of_separation_J_m2": 3.15, "roomiest_hole_radius_A": 1.79, "roomiest_hole_radius_in_the_bulk_A": 1.79, "repeat_in_coincidence_cells": 1, "found_by": "A search of 3,379 trials on interatomic potentials, ranked by the learned PET-MAD, varied the grains' slide, the boundary's number of atoms and its repeat, at the crystal's composition. r²SCAN relaxed the lowest candidates, and this is the lowest of those that ended soundly, or the simplest that ties with it."}, "in_the_perfect_crystal": [{"defect": "Ir on a site", "searched": {"PET-MAD": {"starts": 5, "forms": 1}, "r²SCAN": {"forms": 1}}, "forms": [{"form": "A", "Ir": {"neighbours_A": {"Cu": [2.56, 2.56, 2.56, 2.56, 2.56, 2.56, 2.56, 2.56, 2.56, 2.56, 2.56, 2.56]}, "next_atom_beyond_those_A": 3.58, "Voronoi_volume_A3": 11.9, "from_the_nearest_Cu_site_A": 0.0, "Bader_charge_e": -0.68}, "over_the_lowest_form_eV": {"r²SCAN": 0.0}}], "lowest_form_over_the_lowest_state_of_Ir_here_eV": {"r²SCAN": 0.0, "PBEsol": 0.0, "RPBE": 0.0}}, {"defect": "Ir in place of Cu, with one Cu vacancy", "searched": {"PET-MAD": {"starts": 20, "forms": 6, "paths": 9}, "r²SCAN": {"forms": 6, "paths": 1}}, "forms": [{"form": "A", "Ir": {"neighbours_A": {"Cu": [2.55, 2.55, 2.55, 2.55, 2.56, 2.56, 2.56, 2.56, 2.56, 2.57, 2.57, 2.57]}, "next_atom_beyond_those_A": 3.58, "Voronoi_volume_A3": 11.8, "from_the_nearest_Cu_site_A": 0.01, "Bader_charge_e": -0.69}, "emptiest_Cu_site_before_it_was_emptied": {"neighbours_A": {"Cu": [2.53, 2.53, 2.53, 2.53, 2.53, 2.53, 2.53, 2.53, 2.53, 2.53, 2.53, 2.53]}, "next_atom_beyond_those_A": 3.58, "Voronoi_volume_A3": 11.4}, "nearest_atom_to_that_site_now_A": 2.49, "Ir_to_that_A": 3.56, "over_the_lowest_form_eV": {"r²SCAN": 0.0}}, {"form": "B", "Ir": {"neighbours_A": {"Cu": [2.56, 2.56, 2.56, 2.56, 2.56, 2.56, 2.56, 2.56, 2.57, 2.57, 2.57, 2.57]}, "next_atom_beyond_those_A": 3.58, "Voronoi_volume_A3": 11.9, "from_the_nearest_Cu_site_A": 0.01, "Bader_charge_e": -0.68}, "emptiest_Cu_site_before_it_was_emptied": {"neighbours_A": {"Cu": [2.53, 2.53, 2.53, 2.53, 2.53, 2.53, 2.53, 2.53, 2.53, 2.53, 2.53, 2.53]}, "next_atom_beyond_those_A": 3.58, "Voronoi_volume_A3": 11.4}, "nearest_atom_to_that_site_now_A": 2.48, "Ir_to_that_A": 6.68, "over_the_lowest_form_eV": {"r²SCAN": 0.03}}, {"form": "C", "Ir": {"neighbours_A": {"Cu": [2.55, 2.55, 2.56, 2.56, 2.56, 2.56, 2.56, 2.56, 2.56, 2.56, 2.57, 2.57]}, "next_atom_beyond_those_A": 3.57, "Voronoi_volume_A3": 11.9, "from_the_nearest_Cu_site_A": 0.01, "Bader_charge_e": -0.68}, "emptiest_Cu_site_before_it_was_emptied": {"neighbours_A": {"Cu": [2.53, 2.53, 2.53, 2.53, 2.53, 2.53, 2.53, 2.53, 2.53, 2.53, 2.53, 2.53]}, "next_atom_beyond_those_A": 3.58, "Voronoi_volume_A3": 11.4}, "nearest_atom_to_that_site_now_A": 2.49, "Ir_to_that_A": 5.65, "over_the_lowest_form_eV": {"r²SCAN": 0.07}}, {"form": "D", "Ir": {"neighbours_A": {"Cu": [2.52, 2.53, 2.53, 2.53, 2.55, 2.55, 2.57, 2.57, 2.58, 2.58, 2.58]}, "next_atom_beyond_those_A": 3.52, "Voronoi_volume_A3": 12.7, "from_the_nearest_Cu_site_A": 0.05, "Bader_charge_e": -0.65}, "emptiest_Cu_site_before_it_was_emptied": {"neighbours_A": {"Cu": [2.53, 2.53, 2.53, 2.53, 2.53, 2.53, 2.53, 2.53, 2.53, 2.53, 2.53, 2.53]}, "next_atom_beyond_those_A": 3.58, "Voronoi_volume_A3": 11.4}, "nearest_atom_to_that_site_now_A": 2.48, "Ir_to_that_A": 2.48, "over_the_lowest_form_eV": {"r²SCAN": 0.12}}], "lowest_form_over_the_lowest_state_of_Ir_here_eV": {"r²SCAN": 1.1, "PBEsol": 1.21, "RPBE": 0.95}, "main_hops": [{"hop": 1, "between_forms": ["D", "D"], "atoms_that_move_A": [["Ir", 2.44]], "Ir_at_the_top": {"neighbours_A": {"Cu": [2.41, 2.42, 2.42, 2.42, 2.71, 2.71, 2.71, 2.71]}, "next_atom_beyond_those_A": 3.29, "Voronoi_volume_A3": 14.8, "Bader_charge_e": -0.54}, "top_over_its_two_ends_eV": {"r²SCAN": [1.42, 1.42]}, "top_over_the_lowest_form_eV": {"r²SCAN": 1.53}}], "lowest_route_in_any_direction": {"hops_in_a_repeat": 4, "repeat_A": 2.53, "highest_hop": 1, "migration_barrier_eV": {"r²SCAN": 1.53, "PBEsol": 1.52, "RPBE": 1.41}}}, {"defect": "Ir as an interstitial, or on a site beside an interstitial Cu atom", "not_calculated": "The learned potential put this defect's forms, and any routes that it found, over 1 eV above another's."}], "at_the_boundary": [{"defect": "Ir on a site", "searched": {"PET-MAD": {"starts": 15, "forms": 3}, "r²SCAN": {"forms": 3}}, "forms": [{"form": "A", "Ir": {"height_A": 4.12, "neighbours_A": {"Cu": [2.56, 2.56, 2.56, 2.56, 2.56, 2.56, 2.56, 2.56, 2.56, 2.56, 2.56, 2.56]}, "next_atom_beyond_those_A": 3.58, "Voronoi_volume_A3": 11.9, "from_the_nearest_Cu_site_A": 0.01, "Bader_charge_e": -0.68}, "over_the_lowest_form_eV": {"r²SCAN": 0.0}}, {"form": "B", "Ir": {"height_A": 0.0, "neighbours_A": {"Cu": [2.56, 2.56, 2.56, 2.56, 2.56, 2.56, 2.56, 2.57, 2.57, 2.57, 2.57, 2.57]}, "next_atom_beyond_those_A": 3.57, "Voronoi_volume_A3": 11.9, "from_the_nearest_Cu_site_A": 0.02, "Bader_charge_e": -0.67}, "over_the_lowest_form_eV": {"r²SCAN": 0.02}}], "lowest_form_over_the_lowest_state_of_Ir_here_eV": {"r²SCAN": 0.0, "PBEsol": 0.0, "RPBE": 0.0}}, {"defect": "Ir in place of Cu, with one Cu vacancy", "searched": {"PET-MAD": {"starts": 59, "forms": 27, "paths": 50}, "r²SCAN": {"forms": 21, "paths": 1, "further_tops_looked_at": 2}}, "forms": [{"form": "A", "Ir": {"height_A": 4.12, "neighbours_A": {"Cu": [2.55, 2.55, 2.55, 2.55, 2.55, 2.55, 2.56, 2.56, 2.56, 2.57, 2.57, 2.57]}, "next_atom_beyond_those_A": 3.58, "Voronoi_volume_A3": 11.8, "from_the_nearest_Cu_site_A": 0.02, "Bader_charge_e": -0.69}, "emptiest_Cu_site_before_it_was_emptied": {"height_A": 2.07, "neighbours_A": {"Cu": [2.53, 2.53, 2.53, 2.53, 2.53, 2.53, 2.53, 2.53, 2.53, 2.53, 2.53, 2.53]}, "next_atom_beyond_those_A": 3.57, "Voronoi_volume_A3": 11.4}, "nearest_atom_to_that_site_now_A": 2.48, "Ir_to_that_A": 3.56, "over_the_lowest_form_eV": {"r²SCAN": 0.0}}, {"form": "B", "Ir": {"height_A": 0.01, "neighbours_A": {"Cu": [2.55, 2.55, 2.55, 2.55, 2.56, 2.56, 2.56, 2.56, 2.57, 2.57, 2.57, 2.58]}, "next_atom_beyond_those_A": 3.56, "Voronoi_volume_A3": 11.9, "from_the_nearest_Cu_site_A": 0.02, "Bader_charge_e": -0.69}, "emptiest_Cu_site_before_it_was_emptied": {"height_A": 2.07, "neighbours_A": {"Cu": [2.53, 2.53, 2.53, 2.53, 2.53, 2.53, 2.53, 2.53, 2.53, 2.53, 2.53, 2.53]}, "next_atom_beyond_those_A": 3.57, "Voronoi_volume_A3": 11.4}, "nearest_atom_to_that_site_now_A": 2.49, "Ir_to_that_A": 3.56, "over_the_lowest_form_eV": {"r²SCAN": 0.02}}, {"form": "C", "Ir": {"height_A": 4.11, "neighbours_A": {"Cu": [2.55, 2.56, 2.56, 2.56, 2.56, 2.56, 2.56, 2.56, 2.56, 2.56, 2.56, 2.59]}, "next_atom_beyond_those_A": 3.58, "Voronoi_volume_A3": 11.9, "from_the_nearest_Cu_site_A": 0.02, "Bader_charge_e": -0.67}, "emptiest_Cu_site_before_it_was_emptied": {"height_A": 0.0, "neighbours_A": {"Cu": [2.53, 2.53, 2.53, 2.53, 2.53, 2.53, 2.53, 2.53, 2.53, 2.53, 2.53, 2.53]}, "next_atom_beyond_those_A": 3.58, "Voronoi_volume_A3": 11.4}, "nearest_atom_to_that_site_now_A": 2.46, "Ir_to_that_A": 5.05, "over_the_lowest_form_eV": {"r²SCAN": 0.06}}, {"form": "D", "Ir": {"height_A": 0.04, "neighbours_A": {"Cu": [2.52, 2.53, 2.53, 2.54, 2.55, 2.55, 2.58, 2.58, 2.58, 2.58, 2.58]}, "next_atom_beyond_those_A": 3.51, "Voronoi_volume_A3": 12.8, "from_the_nearest_Cu_site_A": 0.05, "Bader_charge_e": -0.65}, "emptiest_Cu_site_before_it_was_emptied": {"height_A": 2.07, "neighbours_A": {"Cu": [2.53, 2.53, 2.53, 2.53, 2.53, 2.53, 2.53, 2.53, 2.53, 2.53, 2.53, 2.53]}, "next_atom_beyond_those_A": 3.57, "Voronoi_volume_A3": 11.4}, "nearest_atom_to_that_site_now_A": 2.48, "Ir_to_that_A": 2.48, "over_the_lowest_form_eV": {"r²SCAN": 0.1}}, {"form": "E", "Ir": {"height_A": 2.02, "neighbours_A": {"Cu": [2.52, 2.53, 2.53, 2.53, 2.55, 2.55, 2.57, 2.57, 2.58, 2.58, 2.58]}, "next_atom_beyond_those_A": 3.52, "Voronoi_volume_A3": 12.7, "from_the_nearest_Cu_site_A": 0.05, "Bader_charge_e": -0.65}, "emptiest_Cu_site_before_it_was_emptied": {"height_A": 0.0, "neighbours_A": {"Cu": [2.53, 2.53, 2.53, 2.53, 2.53, 2.53, 2.53, 2.53, 2.53, 2.53, 2.53, 2.53]}, "next_atom_beyond_those_A": 3.58, "Voronoi_volume_A3": 11.4}, "nearest_atom_to_that_site_now_A": 2.48, "Ir_to_that_A": 2.48, "over_the_lowest_form_eV": {"r²SCAN": 0.11}}], "lowest_form_over_the_lowest_state_of_Ir_here_eV": {"r²SCAN": 1.14, "PBEsol": 1.24, "RPBE": 0.98}, "main_hops": [{"hop": 1, "between_forms": ["D", "E"], "atoms_that_move_A": [["Ir", 2.43]], "Ir_at_the_top": {"height_A": 1.02, "neighbours_A": {"Cu": [2.42, 2.42, 2.43, 2.43, 2.71, 2.72, 2.72, 2.72]}, "next_atom_beyond_those_A": 3.09, "Voronoi_volume_A3": 14.8, "Bader_charge_e": -0.54}, "top_over_its_two_ends_eV": {"r²SCAN": [1.32, 1.31]}, "top_over_the_lowest_form_eV": {"r²SCAN": 1.42}}], "lowest_route_along_[1-10]": {"hops_in_a_repeat": 4, "repeat_A": {"[1-10]": 1.26, "[11-2]": 2.19}, "highest_hop": 1, "migration_barrier_eV": {"r²SCAN": 1.42, "PBEsol": 1.4, "RPBE": 1.32}}, "lowest_route_along_[11-2]": {"hops_in_a_repeat": 4, "repeat_A": {"[1-10]": 1.26, "[11-2]": 2.19}, "highest_hop": 1, "migration_barrier_eV": {"r²SCAN": 1.42, "PBEsol": 1.4, "RPBE": 1.32}}}, {"defect": "Ir as an interstitial, or on a site beside an interstitial Cu atom", "not_calculated": "The learned potential put this defect's forms, and any routes that it found, over 1 eV above another's."}], "result": {"in the perfect crystal": {"carried_in_r²SCAN_by": "Ir in place of Cu, with one Cu vacancy", "activation_energy_eV": {"r²SCAN": 2.64, "PBEsol": 2.73, "RPBE": 2.36}}, "along [1-10]": {"carried_in_r²SCAN_by": "Ir in place of Cu, with one Cu vacancy", "activation_energy_eV": {"r²SCAN": 2.56, "PBEsol": 2.64, "RPBE": 2.29}}, "along [11-2]": {"carried_in_r²SCAN_by": "Ir in place of Cu, with one Cu vacancy", "activation_energy_eV": {"r²SCAN": 2.56, "PBEsol": 2.64, "RPBE": 2.29}}, "segregation_energy_eV_negative_if_bound": {"r²SCAN": 0.02, "PBEsol": 0.03, "RPBE": 0.02}, "easiest_top_over_the_lowest_state_in_the_perfect_crystal_eV": {"r²SCAN": 2.58, "PBEsol": 2.67, "RPBE": 2.31}, "easiest_direction_less_the_perfect_crystal_eV": {"r²SCAN": -0.08, "PBEsol": -0.08, "RPBE": -0.06}, "agreement": "The methods agree on the sign. In r²SCAN, PBEsol and RPBE the activation energy is lower along the boundary. They span 0.02 eV, or 25% of the largest.", "with_the_segregation_energy_counted": {"about": "That difference plus the segregation energy is the change in the activation energy of the flux of Ir, while it's dilute and in equilibrium with the perfect crystal. A strongly bound one soon fills its sites, and then gains less.", "easiest_direction_less_the_perfect_crystal_eV": {"r²SCAN": -0.06, "PBEsol": -0.06, "RPBE": -0.05}, "agreement": "In r²SCAN and PBEsol that flux has a lower activation energy along the boundary. In RPBE the difference is within 0.05 eV of zero. They span 0.01 eV, or 17% of the largest."}, "second_code": "On the same structures and the relaxations' k-points, r²SCAN gives the easiest route a migration barrier of 1.40 eV in our DFT code and 1.38 eV in VASP, 2% apart.", "log10_rates": {"about": "The common logarithm of (kT/h) exp(−E/kT), per second, with that activation energy as E. The prefactor is assumed, and entropies and correlation are left out, so it may be off by a few powers of ten.", "at_100_C": {"easiest direction": {"r²SCAN": -21.7, "PBEsol": -22.8, "RPBE": -18.0, "spread": 4.8}, "perfect crystal": {"r²SCAN": -22.8, "PBEsol": -24.0, "RPBE": -19.0, "spread": 5.0}}, "at_400_C": {"easiest direction": {"r²SCAN": -6.0, "PBEsol": -6.6, "RPBE": -4.0, "spread": 2.6}, "perfect crystal": {"r²SCAN": -6.6, "PBEsol": -7.3, "RPBE": -4.5, "spread": 2.8}}}}, "structures": {"of": "Ir in place of Cu, with one Cu vacancy, at the boundary, relaxed in r²SCAN", "cell_A": [[7.5851, -4.3793, 0.0], [7.5851, 4.3793, 0.0], [0.0, 0.0, 24.7719]], "boundary_at_z_A": 12.39, "symbols": "Cu Cu Cu Cu Cu Cu Cu Cu Cu Cu Cu Cu Cu Cu Cu Cu Cu Cu Cu Cu Cu Cu Cu Cu Cu Cu Cu Cu Cu Cu Cu Cu Cu Cu Cu Cu Cu Cu Cu Cu Cu Cu Cu Cu Cu Cu Cu Cu Cu Cu Cu Cu Cu Cu Cu Cu Cu Cu Cu Cu Cu Cu Cu Cu Cu Cu Cu Cu Cu Cu Cu Cu Cu Cu Cu Cu Cu Cu Cu Cu Cu Cu Cu Cu Cu Cu Cu Cu Cu Cu Cu Cu Cu Cu Cu Cu Cu Cu Cu Cu Cu Cu Cu Cu Cu Cu Cu Cu Cu Cu Cu Cu Cu Cu Cu Cu Cu Cu Cu Cu Cu Cu Cu Cu Cu Cu Cu Cu Cu Cu Cu Cu Cu Cu Cu Cu Cu Cu Cu Cu Cu Cu Ir", "lowest_form_A": [[1.26, 0.0, 0.0], [3.79, -0.0, 0.0], [5.06, 2.19, 0.0], [5.06, -2.19, 0.0], [6.32, -0.0, 0.0], [7.58, 2.19, 0.0], [7.58, -2.19, 0.0], [8.85, 0.0, 0.0], [10.11, 2.19, 0.0], [10.11, -2.19, 0.0], [11.38, -0.0, 0.0], [13.91, -0.0, 0.0], [1.26, 1.46, 2.06], [2.53, 0.73, 4.12], [1.26, -0.01, 6.17], [2.54, 0.72, 10.35], [1.25, 0.01, 12.39], [2.53, 0.73, 14.45], [1.26, 1.46, 16.51], [1.26, 0.0, 18.58], [2.52, 0.73, 20.64], [1.26, 1.46, 22.71], [3.79, 1.46, 2.07], [5.05, 0.74, 4.14], [3.79, 0.0, 6.2], [3.82, 1.46, 8.27], [5.07, 0.71, 10.32], [3.8, 0.0, 12.39], [5.06, 0.73, 14.45], [3.79, 1.46, 16.51], [3.79, 0.0, 18.58], [5.05, 0.73, 20.64], [3.79, 1.46, 22.7], [5.06, 3.65, 2.07], [6.32, 2.92, 4.13], [5.06, 2.2, 6.2], [5.05, 3.66, 8.26], [6.31, 2.92, 10.33], [5.05, 2.18, 12.39], [6.32, 2.92, 14.45], [5.05, 3.65, 16.52], [5.06, 2.19, 18.58], [6.32, 2.92, 20.64], [5.06, 3.65, 22.7], [5.05, -0.73, 2.07], [6.31, -1.45, 4.13], [5.04, -2.18, 6.21], [5.06, -0.73, 8.28], [5.06, -2.18, 12.37], [6.32, -1.46, 14.44], [5.06, -0.73, 16.51], [5.06, -2.19, 18.58], [6.32, -1.46, 20.64], [5.06, -0.73, 22.7], [6.32, 1.46, 2.07], [7.58, 0.73, 4.14], [6.31, 0.01, 6.21], [6.31, 1.46, 8.27], [7.57, 0.73, 10.33], [6.32, -0.01, 12.37], [7.58, 0.73, 14.45], [6.32, 1.46, 16.52], [6.32, 0.0, 18.58], [7.58, 0.73, 20.64], [6.32, 1.46, 22.7], [7.58, 3.65, 2.07], [8.85, 2.92, 4.13], [7.57, 2.19, 6.2], [7.56, 3.63, 8.26], [8.85, 2.92, 10.33], [7.58, 2.19, 12.39], [8.85, 2.92, 14.45], [7.58, 3.65, 16.51], [7.58, 2.19, 18.58], [8.85, 2.92, 20.64], [7.58, 3.65, 22.7], [7.58, -0.73, 2.07], [8.85, -1.46, 4.13], [7.56, -2.17, 6.18], [7.55, -0.71, 8.29], [8.82, -1.44, 10.35], [7.57, -2.18, 12.38], [8.84, -1.46, 14.45], [7.58, -0.73, 16.51], [7.58, -2.19, 18.58], [8.85, -1.46, 20.64], [7.58, -0.73, 22.7], [8.85, 1.46, 2.07], [10.11, 0.73, 4.13], [8.84, 0.01, 6.2], [8.83, 1.46, 8.26], [10.11, 0.74, 10.33], [8.84, 0.01, 12.39], [10.11, 0.74, 14.45], [8.85, 1.46, 16.52], [8.85, 0.0, 18.58], [10.11, 0.73, 20.64], [8.85, 1.46, 22.7], [10.11, 3.65, 2.07], [11.37, 2.92, 4.14], [10.1, 2.18, 6.2], [10.13, 3.62, 8.27], [11.41, 2.92, 10.32], [10.11, 2.2, 12.39], [11.38, 2.92, 14.45], [10.11, 3.65, 16.51], [10.11, 2.19, 18.58], [11.38, 2.92, 20.64], [10.11, 3.65, 22.7], [10.11, -0.73, 2.06], [11.38, -1.46, 4.13], [10.12, -2.18, 6.17], [10.12, -0.7, 8.27], [11.38, -1.46, 10.33], [10.1, -2.18, 12.39], [11.38, -1.46, 14.45], [10.11, -0.73, 16.51], [10.11, -2.19, 18.58], [11.38, -1.46, 20.64], [10.11, -0.73, 22.7], [11.38, 1.46, 2.07], [12.64, 0.74, 4.14], [11.37, 0.01, 6.2], [11.37, 1.47, 8.27], [12.64, 0.74, 10.33], [11.37, 0.01, 12.39], [12.64, 0.73, 14.45], [11.38, 1.46, 16.52], [11.37, 0.0, 18.58], [12.64, 0.73, 20.64], [11.38, 1.46, 22.7], [13.9, 1.46, 2.07], [15.16, 0.73, 4.13], [13.89, 0.01, 6.2], [13.87, 1.48, 8.29], [15.14, 0.74, 10.35], [13.89, 0.01, 12.39], [15.16, 0.73, 14.45], [13.9, 1.46, 16.51], [13.9, 0.0, 18.58], [15.17, 0.73, 20.64], [13.9, 1.46, 22.7], [1.25, 1.47, 8.27]], "top_of_the_easiest_route_A": [[1.26, 0.0, 0.0], [3.79, 0.0, 0.0], [5.06, 2.19, 0.0], [5.06, -2.19, 0.0], [6.32, 0.0, 0.0], [7.58, 2.19, 0.0], [7.58, -2.19, 0.0], [8.85, 0.0, 0.0], [10.11, 2.19, 0.0], [10.11, -2.19, 0.0], [11.38, 0.0, 0.0], [13.91, 0.0, 0.0], [1.25, 1.45, 2.07], [2.49, 0.71, 4.14], [1.21, -0.02, 6.2], [1.21, 1.41, 8.3], [2.56, 0.76, 14.36], [1.32, 1.49, 16.49], [1.31, 0.03, 18.57], [2.55, 0.75, 20.64], [1.28, 1.47, 22.7], [3.78, 1.45, 2.07], [5.02, 0.71, 4.14], [3.74, -0.02, 6.22], [3.71, 1.42, 8.32], [4.98, 0.72, 10.36], [4.02, 0.02, 12.5], [5.14, 0.78, 14.51], [3.83, 1.49, 16.52], [3.83, 0.02, 18.58], [5.08, 0.75, 20.64], [3.8, 1.47, 22.7], [5.04, 3.64, 2.07], [6.28, 2.9, 4.13], [5.0, 2.16, 6.21], [4.97, 3.62, 8.27], [6.24, 2.89, 10.31], [5.13, 2.25, 12.42], [6.39, 2.97, 14.46], [5.11, 3.69, 16.54], [5.09, 2.22, 18.58], [6.34, 2.94, 20.64], [5.07, 3.66, 22.7], [5.04, -0.74, 2.07], [6.29, -1.48, 4.13], [5.0, -2.2, 6.18], [4.99, -0.75, 8.27], [6.27, -1.47, 10.31], [5.13, -2.16, 12.38], [6.38, -1.42, 14.44], [5.11, -0.7, 16.52], [5.1, -2.17, 18.58], [6.35, -1.44, 20.64], [5.07, -0.72, 22.7], [6.3, 1.45, 2.07], [7.55, 0.71, 4.12], [6.27, -0.03, 6.2], [6.25, 1.42, 8.27], [7.53, 0.66, 10.3], [6.44, 0.03, 12.4], [7.65, 0.8, 14.45], [6.37, 1.5, 16.53], [6.36, 0.03, 18.58], [7.61, 0.75, 20.64], [6.33, 1.47, 22.7], [7.56, 3.64, 2.07], [8.81, 2.9, 4.13], [7.52, 2.16, 6.18], [7.49, 3.61, 8.21], [8.71, 2.78, 10.2], [7.65, 2.27, 12.36], [8.9, 2.98, 14.42], [7.64, 3.69, 16.5], [7.63, 2.22, 18.58], [8.88, 2.94, 20.64], [7.6, 3.66, 22.7], [7.57, -0.74, 2.07], [8.82, -1.48, 4.13], [7.54, -2.22, 6.2], [7.54, -0.79, 8.26], [8.85, -1.56, 10.34], [7.69, -2.22, 12.37], [8.89, -1.4, 14.47], [7.63, -0.68, 16.51], [7.63, -2.16, 18.57], [8.87, -1.44, 20.64], [7.6, -0.72, 22.7], [8.83, 1.45, 2.07], [10.08, 0.72, 4.13], [8.8, -0.03, 6.18], [8.78, 1.4, 8.21], [10.06, 0.71, 10.31], [8.9, 0.07, 12.38], [10.17, 0.78, 14.44], [8.9, 1.51, 16.5], [8.88, 0.04, 18.58], [10.14, 0.75, 20.64], [8.86, 1.47, 22.7], [10.1, 3.64, 2.07], [11.34, 2.91, 4.13], [10.06, 2.18, 6.19], [10.04, 3.65, 8.29], [11.28, 2.99, 10.34], [10.12, 2.32, 12.37], [11.44, 2.94, 14.47], [10.16, 3.69, 16.49], [10.15, 2.22, 18.57], [11.4, 2.94, 20.64], [10.12, 3.66, 22.7], [10.1, -0.74, 2.07], [11.34, -1.48, 4.14], [10.06, -2.22, 6.22], [10.06, -0.76, 8.27], [11.32, -1.5, 10.35], [10.24, -1.98, 12.5], [11.45, -1.4, 14.51], [10.16, -0.68, 16.52], [10.15, -2.16, 18.57], [11.4, -1.44, 20.64], [10.12, -0.72, 22.7], [11.36, 1.45, 2.07], [12.6, 0.72, 4.12], [11.32, -0.01, 6.2], [11.3, 1.46, 8.26], [12.54, 0.74, 10.3], [11.45, 0.11, 12.4], [12.72, 0.77, 14.45], [11.43, 1.49, 16.51], [11.42, 0.03, 18.58], [12.67, 0.75, 20.64], [11.39, 1.47, 22.7], [13.89, 1.45, 2.07], [15.14, 0.71, 4.13], [13.84, -0.03, 6.18], [13.81, 1.44, 8.21], [14.98, 0.7, 10.2], [13.99, 0.04, 12.36], [15.24, 0.76, 14.42], [13.97, 1.49, 16.5], [13.95, 0.03, 18.58], [15.2, 0.75, 20.64], [13.92, 1.47, 22.7], [1.91, 0.39, 11.37]]}, "run_times": ["search for forms and paths on the learned potential PET-MAD, 13 runs (107 to 144 atoms): 2 to 4,444 s each on 8 vCPUs (AMD EPYC, Intel Xeon).", "search for forms and paths on the learned potential PET-MAD, 2 runs (143 to 145 atoms): 408 to 4,981 s each on 16 vCPUs (AMD EPYC, Intel Xeon).", "force constants on the learned potential PET-MAD, from which DFT's optimiser starts, 10 runs (143 to 144 atoms): 50 to 160 s each on 8 vCPUs (AMD EPYC, Intel Xeon).", "r²SCAN relaxations of forms, paths and saddles in our DFT code, 10 runs (143 to 144 atoms): 11 to 49 s each on one H100.", "r²SCAN single point, with a search for lower electronic states, in our DFT code, 15 runs (107 to 144 atoms): 41 to 68 s each on one H100.", "PBEsol stresses of the perfect crystal, for its lattice, in our DFT code (1 atoms): 4 s on 16 vCPUs (AMD EPYC).", "PBEsol single point, with a search for lower electronic states, in our DFT code, 5 runs (143 to 144 atoms): 25 to 28 s each on one H100.", "RPBE stresses of the perfect crystal, for its lattice, in our DFT code (1 atoms): 5 s on 16 vCPUs (AMD EPYC).", "RPBE single point, with a search for lower electronic states, in our DFT code, 5 runs (143 to 144 atoms): 26 to 30 s each on one H100.", "PBEsol single point, with a search for lower electronic states, in our DFT code (144 atoms): 567 s on 16 vCPUs (AMD EPYC).", "RPBE single point, with a search for lower electronic states, in our DFT code (144 atoms): 441 s on 16 vCPUs (AMD EPYC).", "r²SCAN relaxations of forms, paths and saddles in our DFT code, 7 runs (107 to 108 atoms): 283 to 563 s each on 8 vCPUs (AMD EPYC 9755).", "PBEsol single point, with a search for lower electronic states, in our DFT code, 5 runs (107 to 108 atoms): 311 to 838 s each on 8 vCPUs (AMD EPYC, AMD EPYC 9755).", "RPBE single point, with a search for lower electronic states, in our DFT code, 5 runs (107 to 108 atoms): 339 to 964 s each on 8 vCPUs (AMD EPYC, AMD EPYC 9755).", "r²SCAN single point, with a search for lower electronic states, in our DFT code (108 atoms): 474 s on 16 vCPUs (AMD EPYC)."]}